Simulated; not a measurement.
{"formula": "Sc7As2Te2", "space_group": "Imm2", "property": "orbital make-up of the electronic states", "method": {"name": "r²SCAN, with Löwdin's projections of the states", "program": "our DFT code", "known_error": "In our tests on 61 crystals, our DFT code and VASP agreed within 0.05 eV on a centre and 1 point on a share nine times in ten, but another choice of orbitals often changes a share by 10 to 60% of itself, and typically moves a centre by 0.1 eV, or by 0.3 for an early metal's d and 0.7 for a metal's p."}, "notes": ["Our DFT code projects the states on free atoms' orbitals, made orthogonal by Löwdin's method, and our own script averages over energy, so counts and shares are approximate.", "A shell's centre is the mean energy of the middle 80% of its filled states, over all its element's atoms, and its marks are the means around their 10% and 90% points. Its count includes its share of the bonds, so a formally empty shell has one too.", "Energies are from the Fermi level, and states are counted down to −17 eV. A shell may have gaps between its marks, so its centre is a mean and needn't be a level. Weight in a distant band can pull a mark far out, and the centre too.", "Densities of states are of both spins, and are converged to about 5%, except beside narrow peaks and in dips. Those at the Fermi level are averaged over about 0.1 eV, so beside a steep edge they take in its tail.", "The rest of the states lies in shells that aren't named, such as most elements' outer s, or in no orbital, as between the atoms. Most metals' empty p shells aren't projected on, so their neighbours' counts and shares take in part of that weight.", "The d shell of Sc is wide enough to take in part of the neighbours' states, so its weight in the filled states and at the Fermi level can be too high.", "These states are calculated without spin–orbit coupling, which would split Te 5p."], "structure": {"cell": {"a": 3.869, "b": 14.365, "c": 8.75}, "sites": [["Sc", "2a", 0, 0, 0], ["Sc", "4d", 0, 0.1259, 0.4087], ["Sc", "4d", 0, 0.3182, 0.6157], ["Sc", "4d", 0, 0.3434, 0.2389], ["As", "4d", 0, 0.243, 0.9218], ["Te", "2a", 0, 0, 0.6688], ["Te", "2b", 0, 0.5, 0.7595]], "relaxed_in": "r²SCAN", "starting_structure": "a calculated one from the Alexandria database"}, "values": {"filled_shells": {"Sc 3d": {"electrons_per_atom": 2.0, "centre_eV": -1.7, "lower_mark_eV": -6.0, "upper_mark_eV": -0.3}, "As 4s": {"electrons_per_atom": 1.6, "centre_eV": -11.73, "lower_mark_eV": -12.0, "upper_mark_eV": -10.8}, "As 4p": {"electrons_per_atom": 4.0, "centre_eV": -3.74, "lower_mark_eV": -5.1, "upper_mark_eV": -2.9}, "Te 5s": {"electrons_per_atom": 1.7, "centre_eV": -12.76, "lower_mark_eV": -13.3, "upper_mark_eV": -11.5}, "Te 5p": {"electrons_per_atom": 4.6, "centre_eV": -4.49, "lower_mark_eV": -5.8, "upper_mark_eV": -3.0}}, "states_at_the_fermi_level_per_eV_per_atom": 0.49, "mean_states_per_eV_per_atom_in_ranges_from_the_fermi_level": {"−1.5 to 0 eV": 0.67, "−0.3 to 0 eV": 0.59, "0 to 0.3 eV": 1.08, "0 to 1.5 eV": 0.85}, "shares_at_the_fermi_level_percent": {"Sc 3d": 86, "As 4p": 1, "Te 5p": 1, "the rest": 11}, "states_at_the_fermi_level_per_eV_per_atom_of_its_element": {"Sc 3d": 0.67, "As 4s": 0.007, "As 4p": 0.039, "Te 5s": 0.003, "Te 5p": 0.035}}, "ground_state": {"method": "r²SCAN", "program": "our DFT code", "energy_above_hull_meV_per_atom": 59, "magnetic_order": "none"}, "notes_on_the_results": {"notes": ["Within 1.5 eV of the Fermi level the density of states, per eV and atom and averaged over about 0.1 eV, is highest (1.40) at −0.75 eV. It stays above half of that from −0.93 to −0.18 eV. Unaveraged, it is under 0.002, as in a gap or a very light band, from about −2.03 to −1.28 eV."]}, "run_times": {"this_property": ["Our DFT code, r²SCAN single point with density of states (11 atoms, 10×10×10 k-mesh, 19×19×19 k-mesh for the density of states): 3.9 min on 16 vCPUs (AMD EPYC)."]}}